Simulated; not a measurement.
{"formula": "C7H7BrN2O", "space_group": "P2_1", "property": "orbital make-up of the electronic states", "method": {"name": "r²SCAN+rVV10, with Löwdin's projections of the states", "program": "our DFT code", "known_error": "In our tests on 61 crystals, our DFT code and VASP agreed within 0.05 eV on a centre and 1 point on a share nine times in ten, but another choice of orbitals often changes a share by 10 to 60% of itself, and typically moves a centre by 0.1 eV, or by 0.3 for an early metal's d and 0.7 for a metal's p."}, "notes": ["Our DFT code projects the states on free atoms' orbitals, made orthogonal by Löwdin's method, and our own script averages over energy, so counts and shares are approximate.", "A shell's centre is the mean energy of the middle 80% of its filled states, over all its element's atoms, and its marks are the means around their 10% and 90% points. Its count includes its share of the bonds, so a formally empty shell has one too.", "Energies are from the valence-band top, and states are counted down to −12 eV. A shell may have gaps between its marks, so its centre is a mean and needn't be a level. Weight in a distant band can pull a mark far out, and the centre too.", "The shares of the highest filled and the lowest empty state are means over any states that are degenerate with them. Those within 0.3 eV can differ, since a flatter band nearby can outweigh that state.", "The rest of the states lies in shells that aren't named, such as most elements' outer s, or in no orbital, as between the atoms.", "These states are calculated without spin–orbit coupling, which would split Br 4p.", "The remaining notes are on the crystal's structure and ground state.", "In a crystal of molecules, the gap in r²SCAN+rVV10 was typically 35 to 45% narrower than by G₀W₀ in our tests."], "caution": "Some of these results are doubtful; see the notes after them.", "values": {"filled_shells": {"C 2p": {"electrons_per_atom": 2.6, "centre_eV": -5.08, "lower_mark_eV": -9.7, "upper_mark_eV": -1.0}, "H 1s": {"electrons_per_atom": 0.6, "centre_eV": -6.8, "lower_mark_eV": -10.3, "upper_mark_eV": -3.6}, "O 2p": {"electrons_per_atom": 4.8, "centre_eV": -3.45, "lower_mark_eV": -7.6, "upper_mark_eV": -1.5}, "N 2p": {"electrons_per_atom": 4.0, "centre_eV": -5.73, "lower_mark_eV": -10.2, "upper_mark_eV": -1.1}, "Br 4p": {"electrons_per_atom": 5.0, "centre_eV": -2.45, "lower_mark_eV": -5.5, "upper_mark_eV": -1.0}}, "shares_within_0.3_eV_of_the_valence_band_top_percent": {"C 2p": 54, "N 2p": 25, "Br 4p": 18, "O 2p": 2, "the rest": 1}, "shares_within_0.3_eV_of_the_conduction_band_bottom_percent": {"C 2p": 85, "Br 4p": 2, "N 2p": 2, "O 2p": 1, "H 1s": 1, "the rest": 9}, "shares_of_the_highest_filled_state_percent": {"C 2p": 50, "N 2p": 28, "Br 4p": 21, "O 2p": 1, "the rest": 1}, "shares_of_the_lowest_empty_state_percent": {"C 2p": 84, "N 2p": 3, "O 2p": 2, "Br 4p": 2, "H 1s": 1, "the rest": 8}}, "structure": {"cell": {"a": 4.577, "b": 5.312, "c": 15.518, "beta": 96.89}, "sites": [["C", "2a", -0.001, 0, 0.2569], ["C", "2a", 0.0784, 0.8376, 0.1936], ["C", "2a", 0.1482, 0.9889, 0.3401], ["C", "2a", 0.2214, 0.3655, 0.0922], ["C", "2a", 0.3041, 0.6633, 0.2141], ["C", "2a", 0.3737, 0.8177, 0.3617], ["C", "2a", 0.4499, 0.6543, 0.2983], ["H", "2a", -0.0326, 0.8499, 0.128], ["H", "2a", 0.1776, 0.6339, 0.7589], ["H", "2a", 0.2355, 0.0995, 0.9985], ["H", "2a", 0.3793, 0.9734, 0.8472], ["H", "2a", 0.3752, 0.0187, 0.6854], ["H", "2a", 0.4196, 0.7073, 0.954], ["H", "2a", 0.4877, 0.8094, 0.4269], ["O", "2a", 0.0533, 0.8766, 0.9129], ["N", "2a", 0.358, 0.2194, 0.0389], ["N", "2a", 0.4003, 0.5019, 0.1513], ["Br", "2a", 0.0425, 0.2144, 0.4264]], "relaxed_in": "r²SCAN+rVV10", "starting_structure": "a measured one from the Crystallography Open Database"}, "ground_state": {"method": "r²SCAN+rVV10", "program": "our DFT code", "energy_above_hull_meV_per_atom": 225, "magnetic_order": "none"}, "notes_on_the_results": {"notes": ["What a shell has below the lowest energy that is counted, as in the 2s bands of N, O and F, is left out, so its count can be short. That limit may run through a band here, so the marks and centres of H 1s and N 2p may depend on it."]}, "run_times": {"this_property": ["Our DFT code, r²SCAN+rVV10 single point with density of states (36 atoms, 90 k-points, 528-point k-mesh for the density of states): 54 s on 16 vCPUs (AMD EPYC)."]}}